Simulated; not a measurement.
{"material": "NiGe on c-BN(001)", "family": "contacts to nitride semiconductors", "design": {"semiconductor": "c-BN", "face": "(001)", "contact": "NiGe"}, "name": "NiGe on c-BN(001)", "semiconductor": "c-BN", "semiconductor_face": "(001)", "contact": "NiGe", "contact_structure": "MnP type", "contact_space_group": "Pnma", "spin": "none, so any magnetic order is left out", "terminating_element": null, "segregated_element": null, "method": "Periodic cells of alternating semiconductor and contact, each with two interfaces and its own orientation of the contact, which takes the strain. The learned potential PET-MAD chose each cell's endings and arrangement. Our DFT code then relaxed all but the semiconductor's middle in r²SCAN (PAW, 480 eV). A barrier joins r²SCAN's Fermi level to the bulk's HSE06 band edges through the electrostatic potential in that middle, with spin–orbit coupling in the valence edge. It and the interface energy are means of the cell's two interfaces. The interface energy is against the bulk semiconductor and the strained contact, whose strain energy is the learned potential's, at the chemical potentials given, which are in the middle of any range that is left free, and against the pure element for any added atoms. That with no reservoir has each cell at the potentials that favour it least, of those that the two crystals allow. A relaxation has settled once its forces are under 0.12 eV/Å and the next step promises under 0.03 eV, or once they are under 0.35 eV/Å and two steps have gained under 0.03 eV.", "check_against_measurements": {"summary": "This method failed its comparison with measurements on such contacts. Against published electron barriers of 13 contacts on GaN and AlN, it was 1.16 eV off (root mean square), though studies of n-type and p-type layers differ by more than that among themselves. Within one study, the difference between two contacts was 1.00 eV off, which is worse than the 0.42 eV of predicting none. AlGaN₂, BN, most compounds and interface energies are unchecked. That comparison came before the search was made to favour stoichiometric faces, and a rerun of most of its cases was still worse than predicting none. The calculated gaps of GaN and AlN are 3.15 and 5.61 eV, against a measured 3.43 (Liu et al., MRS Proceedings) and 6.02 (Physical Review B 82, 075208, 2010). So these values are this method's, and aren't known to be a real contact's.", "properties": {}}, "notes": ["with one cell, the barrier is that of the arrangement found, and another search could give a different one", "every interface is clean and at 0 K; the search lets the outer 3 to 4 Å of each crystal mix, which for a reactive metal can take up most or all of the contact, as that may be only 11 Å thick", "the search is short and can miss the lowest arrangement, and the barriers have no image lowering or band bending", "the k-mesh is shifted to leave out the zone's centre, so states at a band's very edge aren't sampled; a negative barrier means that the Fermi level lies in the band, and its size is rough", "VASP supplied the band edges' small steps from the k-mesh to the true extrema, and the spin–orbit shift", "in choosing the cells, any more or less N than a stoichiometric face has was priced at whichever end of the semiconductor's range of chemical potentials favours it least"], "electron_barrier_eV": 3.39, "hole_barrier_eV": 2.39, "hse06_band_gap_eV": 5.78, "interface_energy_J_per_m2": 4.47, "interface_energy_with_no_reservoir_J_per_m2": 4.59, "values_are": "means over the cells", "cells_without_a_result": 0, "barrier_standard_error_eV": 0.27, "barrier_standard_error_is": "from the 0.27 eV by which such a contact's cells usually scatter", "chemical_potentials_against_the_elements_eV": {"B": -1.32, "N": -1.32, "Ni": -0.26, "Ge": -0.26}, "cells": [{"contact_face": "(001)", "contact_strains_percent": [-1.2, -3.8], "area_angstrom2": 52.2, "formula": "B68Ge30N68Ni27", "electron_barrier_eV": 3.39, "hole_barrier_eV": 2.39, "interface_energy_J_per_m2": 4.47, "rough_electron_barriers_at_the_semiconductors_upper_and_lower_faces_from_the_field_in_its_middle_eV": [3.63, 3.16], "k_mesh": [6, 4, 1], "largest_force_eV_per_angstrom": 0.3, "relaxation_settled": true, "thickest_mixed_layer_angstrom": 0.0, "contact_atoms": 57, "contact_atoms_over_3.6_angstrom_from_the_semiconductors": 37, "structure_from_the_learned_potential": {"lattice_angstrom": [[5.11, 0.0, 0.0], [0.0, 10.22, 0.0], [1.733, 1.174, 30.562]], "species": ["Ge", "Ge", "Ge", "Ni", "Ni", "Ni", "Ni", "Ni", "Ni", "Ge", "Ge", "Ge", "Ge", "Ge", "Ge", "Ni", "N", "N", "N", "N", "B", "B", "B", "B", "B", "B", "B", "B", "N", "N", "N", "N", "N", "N", "N", "N", "B", "B", "B", "B", "B", "B", "B", "B", "N", "N", "N", "N", "N", "N", "N", "N", "B", "B", "B", "B", "B", "B", "B", "B", "N", "N", "N", "N", "N", "N", "N", "N", "B", "B", "B", "B", "B", "B", "B", "B", "N", "N", "N", "N", "N", "N", "N", "N", "B", "B", "B", "B", "B", "B", "B", "B", "N", "N", "N", "N", "N", "N", "N", "N", "B", "B", "B", "B", "B", "B", "B", "B", "N", "N", "N", "N", "N", "N", "N", "N", "B", "B", "B", "B", "B", "B", "B", "B", "N", "N", "N", "N", "N", "N", "N", "N", "B", "B", "B", "B", "B", "B", "B", "B", "N", "N", "N", "N", "N", "N", "N", "N", "B", "B", "B", "B", "Ni", "Ge", "Ge", "Ge", "Ni", "Ge", "Ge", "Ge", "Ni", "Ni", "Ni", "Ni", "Ni", "Ni", "Ge", "Ge", "Ge", "Ge", "Ge", "Ge", "Ni", "Ni", "Ni", "Ni", "Ni", "Ni", "Ge", "Ge", "Ge", "Ge", "Ge", "Ge", "Ni", "Ni", "Ni", "Ni", "Ni", "Ni", "Ge", "Ge", "Ge"], "cartesian_positions_angstrom": [[3.995, 5.595, -12.287], [3.926, 2.102, -12.211], [3.878, 8.961, -12.086], [2.528, 3.941, -11.282], [2.522, 7.094, -11.12], [0.001, 3.872, -11.158], [2.546, 0.509, -10.991], [5.076, 0.477, -10.888], [5.057, 7.209, -10.903], [1.336, 8.823, -10.069], [1.292, 2.347, -10.057], [1.239, 5.462, -9.948], [3.798, 3.827, -9.399], [3.721, 7.079, -8.988], [3.823, 0.542, -8.87], [1.281, 0.368, -8.707], [3.805, 5.248, -8.129], [1.268, 5.216, -8.116], [1.274, 2.357, -8.117], [3.826, 2.434, -8.109], [0.014, 5.146, -7.296], [2.514, 5.145, -7.28], [0.009, 2.519, -7.263], [2.537, 2.518, -7.259], [2.457, 0.014, -7.161], [0.102, 0.013, -7.157], [2.925, 7.656, -7.059], [4.727, 7.658, -6.993], [5.103, 3.83, -6.369], [2.56, 8.95, -6.348], [2.542, 3.83, -6.366], [0.01, 8.946, -6.34], [2.558, 6.397, -6.3], [0.014, 6.4, -6.304], [2.553, 1.273, -6.284], [5.1, 1.272, -6.278], [3.826, 3.822, -5.454], [1.27, 3.841, -5.45], [1.286, 6.401, -5.407], [1.284, 8.938, -5.4], [3.824, 1.279, -5.386], [1.278, 1.284, -5.38], [3.83, 8.96, -5.375], [3.834, 6.364, -5.377], [1.281, 5.112, -4.52], [3.831, 2.56, -4.517], [1.277, 7.675, -4.514], [1.276, 10.216, -4.51], [3.828, 7.666, -4.506], [1.273, 2.567, -4.516], [3.838, 5.099, -4.52], [3.83, -0.009, -4.503], [2.546, 7.671, -3.599], [2.549, -0.002, -3.601], [2.556, 2.564, -3.611], [2.56, 5.099, -3.61], [5.115, 7.67, -3.601], [5.112, -0.005, -3.602], [5.105, 2.565, -3.61], [5.115, 5.101, -3.608], [2.555, 8.942, -2.71], [2.555, 1.278, -2.71], [2.555, 3.832, -2.71], [2.555, 6.387, -2.71], [5.11, 8.942, -2.71], [5.11, 1.278, -2.71], [5.11, 3.832, -2.71], [5.11, 6.387, -2.71], [3.832, 6.387, -1.807], [3.832, 8.942, -1.807], [3.832, 1.278, -1.807], [3.832, 3.832, -1.807], [1.278, 6.387, -1.807], [1.278, 8.942, -1.807], [1.278, 1.278, -1.807], [1.278, 3.832, -1.807], [3.832, 7.665, -0.903], [3.832, 10.22, -0.903], [3.832, 2.555, -0.903], [3.832, 5.11, -0.903], [1.278, 7.665, -0.903], [1.278, 10.22, -0.903], [1.278, 2.555, -0.903], [1.278, 5.11, -0.903], [0.0, 5.11, 0.0], [0.0, 7.665, 0.0], [0.0, 0.0, 0.0], [0.0, 2.555, 0.0], [2.555, 5.11, 0.0], [2.555, 7.665, 0.0], [2.555, 0.0, 0.0], [2.555, 2.555, 0.0], [0.0, 6.387, 0.903], [0.0, 8.942, 0.903], [0.0, 1.278, 0.903], [0.0, 3.832, 0.903], [2.555, 6.387, 0.903], [2.555, 8.942, 0.903], [2.555, 1.278, 0.903], [2.555, 3.832, 0.903], [1.278, 3.832, 1.807], [1.278, 6.387, 1.807], [1.278, 8.942, 1.807], [1.278, 1.278, 1.807], [3.832, 3.832, 1.807], [3.832, 6.387, 1.807], [3.832, 8.942, 1.807], [3.832, 1.278, 1.807], [1.278, 5.11, 2.71], [1.278, 7.665, 2.71], [1.278, 10.22, 2.71], [1.278, 2.555, 2.71], [3.832, 5.11, 2.71], [3.832, 7.665, 2.71], [3.832, 10.22, 2.71], [3.832, 2.555, 2.71], [2.554, 2.561, 3.614], [2.553, 5.101, 3.607], [2.556, 7.669, 3.596], [2.558, -0.002, 3.607], [0.002, 2.558, 3.61], [0.001, 5.105, 3.602], [0.0, 7.672, 3.598], [0.001, 0.004, 3.602], [2.551, 6.381, 4.482], [-0.004, 6.389, 4.487], [0.012, 8.942, 4.498], [2.559, 8.94, 4.504], [0.005, 1.28, 4.505], [2.557, 1.286, 4.513], [5.112, 3.84, 4.518], [2.555, 3.831, 4.543], [3.805, 6.384, 5.364], [1.294, 6.372, 5.369], [1.278, 8.948, 5.408], [3.853, 8.953, 5.399], [3.832, 1.263, 5.413], [1.29, 1.256, 5.418], [3.841, 3.851, 5.448], [1.267, 3.842, 5.451], [3.873, -0.005, 6.266], [3.834, 7.655, 6.268], [1.287, 10.204, 6.274], [1.296, 7.643, 6.276], [3.858, 5.15, 6.296], [1.219, 5.135, 6.316], [3.898, 2.566, 6.338], [1.229, 2.548, 6.336], [0.004, 7.326, 7.082], [5.115, 2.289, 7.097], [5.082, 5.518, 7.082], [2.57, 7.704, 7.1], [0.025, 0.095, 7.677], [2.601, 0.006, 7.724], [2.552, 2.518, 7.796], [2.507, 5.25, 7.811], [2.755, 8.296, 8.915], [0.196, 8.167, 9.008], [5.046, 5.036, 9.213], [0.115, 1.872, 9.23], [1.756, 3.516, 9.899], [1.673, 6.448, 9.993], [1.47, 10.173, 9.922], [4.123, 10.066, 10.133], [4.218, 6.787, 10.608], [4.243, 3.349, 10.698], [2.732, 1.59, 11.138], [2.67, 8.458, 11.277], [2.782, 5.028, 11.39], [0.477, 10.14, 12.079], [0.748, 3.324, 12.284], [0.677, 6.71, 12.268], [4.263, 8.4, 13.025], [4.254, 1.675, 13.001], [4.3, 4.987, 13.115], [1.699, 8.529, 13.45], [1.712, 1.502, 13.432], [1.731, 5.04, 13.602], [3.226, 10.143, 14.328], [3.146, 3.271, 14.34], [3.189, 6.756, 14.325], [0.205, 8.473, 15.262], [0.197, 1.588, 15.23], [0.191, 5.008, 15.351], [1.678, 10.17, 16.164], [1.66, 3.25, 16.151], [1.66, 6.756, 16.087], [4.22, 10.143, 16.543], [4.204, 3.25, 16.528], [4.202, 6.786, 16.534], [2.771, 8.457, 17.476], [2.823, 1.591, 17.558], [2.813, 5.017, 17.314]]}, "structure_relaxed_in_r2scan": {"lattice_angstrom": [[5.11, 0.0, 0.0], [0.0, 10.22, 0.0], [1.803, 1.086, 30.499]], "species": ["Ge", "Ge", "Ge", "Ni", "Ni", "Ni", "Ni", "Ni", "Ni", "Ge", "Ge", "Ge", "Ge", "Ge", "Ge", "Ni", "N", "N", "N", "N", "B", "B", "B", "B", "B", "B", "B", "B", "N", "N", "N", "N", "N", "N", "N", "N", "B", "B", "B", "B", "B", "B", "B", "B", "N", "N", "N", "N", "N", "N", "N", "N", "B", "B", "B", "B", "B", "B", "B", "B", "N", "N", "N", "N", "N", "N", "N", "N", "B", "B", "B", "B", "B", "B", "B", "B", "N", "N", "N", "N", "N", "N", "N", "N", "B", "B", "B", "B", "B", "B", "B", "B", "N", "N", "N", "N", "N", "N", "N", "N", "B", "B", "B", "B", "B", "B", "B", "B", "N", "N", "N", "N", "N", "N", "N", "N", "B", "B", "B", "B", "B", "B", "B", "B", "N", "N", "N", "N", "N", "N", "N", "N", "B", "B", "B", "B", "B", "B", "B", "B", "N", "N", "N", "N", "N", "N", "N", "N", "B", "B", "B", "B", "Ni", "Ge", "Ge", "Ge", "Ni", "Ge", "Ge", "Ge", "Ni", "Ni", "Ni", "Ni", "Ni", "Ni", "Ge", "Ge", "Ge", "Ge", "Ge", "Ge", "Ni", "Ni", "Ni", "Ni", "Ni", "Ni", "Ge", "Ge", "Ge", "Ge", "Ge", "Ge", "Ni", "Ni", "Ni", "Ni", "Ni", "Ni", "Ge", "Ge", "Ge"], "cartesian_positions_angstrom": [[4.0, 5.594, -12.296], [3.936, 2.109, -12.242], [3.878, 8.996, -12.078], [2.489, 3.919, -11.351], [2.42, 7.097, -11.274], [-0.03, 3.878, -11.158], [2.483, 0.52, -11.06], [5.036, 0.517, -10.888], [4.958, 7.215, -10.853], [1.241, 8.833, -10.09], [1.271, 2.38, -10.034], [1.209, 5.479, -9.946], [3.766, 3.824, -9.406], [3.48, 7.058, -9.074], [3.825, 0.569, -8.879], [1.288, 0.376, -8.709], [3.783, 5.237, -8.142], [1.257, 5.205, -8.123], [1.275, 2.359, -8.116], [3.815, 2.424, -8.115], [0.004, 5.154, -7.321], [2.504, 5.132, -7.283], [0.01, 2.526, -7.269], [2.531, 2.513, -7.258], [2.496, 0.022, -7.165], [0.08, 0.014, -7.163], [2.97, 7.656, -7.141], [4.693, 7.664, -6.886], [5.106, 3.842, -6.369], [2.582, 8.963, -6.354], [2.542, 3.818, -6.358], [0.018, 8.955, -6.324], [2.578, 6.385, -6.305], [0.017, 6.399, -6.299], [2.562, 1.27, -6.282], [5.105, 1.264, -6.288], [3.831, 3.831, -5.466], [1.274, 3.833, -5.457], [1.3, 6.407, -5.436], [1.298, 8.931, -5.427], [3.835, 1.279, -5.396], [1.28, 1.279, -5.397], [3.816, 8.975, -5.378], [3.816, 6.349, -5.382], [1.28, 5.116, -4.534], [3.83, 2.564, -4.519], [1.284, 7.675, -4.52], [1.284, 10.21, -4.509], [3.829, 7.668, -4.499], [1.276, 2.556, -4.518], [3.838, 5.093, -4.508], [3.836, 0.002, -4.489], [2.552, 7.666, -3.603], [2.554, 0.0, -3.597], [2.553, 2.562, -3.618], [2.552, 5.101, -3.619], [5.115, 7.666, -3.606], [5.117, -0.003, -3.599], [5.112, 2.562, -3.618], [5.119, 5.104, -3.62], [2.555, 8.942, -2.71], [2.555, 1.278, -2.71], [2.555, 3.832, -2.71], [2.555, 6.387, -2.71], [5.11, 8.942, -2.71], [5.11, 1.278, -2.71], [5.11, 3.832, -2.71], [5.11, 6.387, -2.71], [3.832, 6.387, -1.807], [3.832, 8.942, -1.807], [3.832, 1.278, -1.807], [3.832, 3.832, -1.807], [1.278, 6.387, -1.807], [1.278, 8.942, -1.807], [1.278, 1.278, -1.807], [1.278, 3.832, -1.807], [3.832, 7.665, -0.903], [3.832, 10.22, -0.903], [3.832, 2.555, -0.903], [3.832, 5.11, -0.903], [1.278, 7.665, -0.903], [1.278, 10.22, -0.903], [1.278, 2.555, -0.903], [1.278, 5.11, -0.903], [0.0, 5.11, 0.0], [0.0, 7.665, 0.0], [0.0, 0.0, 0.0], [0.0, 2.555, 0.0], [2.555, 5.11, 0.0], [2.555, 7.665, 0.0], [2.555, 0.0, 0.0], [2.555, 2.555, 0.0], [0.0, 6.387, 0.903], [0.0, 8.942, 0.903], [0.0, 1.278, 0.903], [0.0, 3.832, 0.903], [2.555, 6.387, 0.903], [2.555, 8.942, 0.903], [2.555, 1.278, 0.903], [2.555, 3.832, 0.903], [1.278, 3.832, 1.807], [1.278, 6.387, 1.807], [1.278, 8.942, 1.807], [1.278, 1.278, 1.807], [3.832, 3.832, 1.807], [3.832, 6.387, 1.807], [3.832, 8.942, 1.807], [3.832, 1.278, 1.807], [1.278, 5.11, 2.71], [1.278, 7.665, 2.71], [1.278, 10.22, 2.71], [1.278, 2.555, 2.71], [3.832, 5.11, 2.71], [3.832, 7.665, 2.71], [3.832, 10.22, 2.71], [3.832, 2.555, 2.71], [2.554, 2.559, 3.626], [2.553, 5.104, 3.614], [2.554, 7.666, 3.603], [2.557, -0.001, 3.618], [-0.001, 2.557, 3.619], [0.0, 5.108, 3.612], [0.001, 7.668, 3.604], [0.002, -0.001, 3.612], [2.551, 6.38, 4.486], [0.001, 6.39, 4.49], [0.002, 8.937, 4.498], [2.558, 8.94, 4.504], [0.004, 1.279, 4.51], [2.558, 1.286, 4.52], [5.107, 3.837, 4.526], [2.548, 3.833, 4.548], [3.809, 6.384, 5.369], [1.295, 6.375, 5.383], [1.268, 8.958, 5.412], [3.853, 8.963, 5.412], [3.835, 1.258, 5.432], [1.285, 1.248, 5.433], [3.837, 3.854, 5.46], [1.256, 3.843, 5.465], [3.865, -0.005, 6.28], [3.831, 7.654, 6.263], [1.28, 10.202, 6.287], [1.295, 7.647, 6.282], [3.849, 5.154, 6.309], [1.215, 5.136, 6.334], [3.893, 2.57, 6.357], [1.225, 2.547, 6.348], [0.001, 7.359, 7.1], [5.116, 2.323, 7.121], [5.075, 5.513, 7.112], [2.575, 7.715, 7.087], [0.026, 0.052, 7.718], [2.585, -0.049, 7.718], [2.555, 2.495, 7.805], [2.512, 5.245, 7.806], [2.771, 8.206, 8.914], [0.185, 8.136, 9.055], [5.032, 4.952, 9.236], [0.101, 1.819, 9.226], [1.737, 3.434, 9.922], [1.67, 6.367, 9.972], [1.498, 10.091, 9.91], [4.163, 10.021, 10.234], [4.23, 6.721, 10.641], [4.257, 3.269, 10.74], [2.7, 1.535, 11.158], [2.645, 8.384, 11.266], [2.769, 4.955, 11.384], [0.579, 10.068, 12.108], [0.78, 3.249, 12.303], [0.718, 6.641, 12.257], [4.266, 8.362, 12.958], [4.255, 1.559, 12.965], [4.315, 4.927, 13.068], [1.714, 8.408, 13.493], [1.711, 1.463, 13.51], [1.744, 4.976, 13.62], [3.255, 10.06, 14.302], [3.228, 3.211, 14.291], [3.275, 6.684, 14.289], [0.163, 8.402, 15.226], [0.132, 1.506, 15.247], [0.161, 4.952, 15.318], [1.682, 10.102, 16.067], [1.674, 3.165, 16.007], [1.672, 6.693, 15.945], [4.221, 10.027, 16.579], [4.214, 3.22, 16.541], [4.204, 6.727, 16.568], [2.669, 8.38, 17.392], [2.797, 1.524, 17.468], [2.754, 4.95, 17.225]]}}], "notes_on_the_results": {"notes": ["the search could add or remove atoms at the chemical potentials given, as if from a reservoir, and the interface energy includes what that gained; had the two crystals been their only source, with pure elements left over, the same cells would give 4.59 J/m², or less if those elements reacted in turn"]}, "run_times": ["structure search with the learned potential PET-MAD (193 atoms): 1,550 s on 16 vCPUs (AMD EPYC).", "r²SCAN relaxation in our DFT code (193 atoms): 493 s on 16 vCPUs (AMD EPYC).", "r²SCAN single point in our DFT code (193 atoms): 1,127 s on 16 vCPUs (AMD EPYC)."]}